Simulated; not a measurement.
{"formula": "Cu6Zn3Ge", "space_group": "P2_1/m", "property": "orbital make-up of the electronic states", "method": {"name": "r²SCAN, with Löwdin's projections of the states", "program": "our DFT code", "known_error": "In our tests on 61 crystals, our DFT code and VASP agreed within 0.05 eV on a centre and 1 point on a share nine times in ten, but another choice of orbitals often changes a share by 10 to 60% of itself, and typically moves a centre by 0.1 eV, or by 0.3 for an early metal's d and 0.7 for a metal's p."}, "notes": ["Our DFT code projects the states on free atoms' orbitals, made orthogonal by Löwdin's method, and our own script averages over energy, so counts and shares are approximate.", "A shell's centre is the mean energy of the middle 80% of its filled states, over all its element's atoms, and its marks are the means around their 10% and 90% points. Its count includes its share of the bonds, so a formally empty shell has one too.", "In our tests against measurement (in arXiv:1505.05245 and arXiv:2007.11150), r²SCAN put the d states of Zn and Cd 1.6 to 3.2 eV too high.", "Energies are from the Fermi level, and states are counted down to −12 eV, or −17 for Zn 3d, Ge 4s and Ge 4p. A shell may have gaps between its marks, so its centre is a mean and needn't be a level. Weight in a distant band can pull a mark far out, and the centre too.", "Densities of states are of both spins, and are converged to about 5%, except beside narrow peaks and in dips. Those at the Fermi level are averaged over about 0.1 eV, so beside a steep edge they take in its tail."], "caution": "Some of these results are doubtful; see the notes after them.", "structure": {"cell": {"a": 8.085, "b": 3.729, "c": 8.275, "beta": 91.42}, "sites": [["Cu", "2e", 0.0541, 0.25, 0.4011], ["Cu", "2e", 0.2515, 0.25, 1], ["Cu", "2e", 0.3509, 0.25, 0.3045], ["Cu", "2e", 0.4468, 0.25, 0.5961], ["Cu", "2e", 0.6548, 0.25, 0.1996], ["Cu", "2e", 0.8472, 0.25, 0.7983], ["Zn", "2e", 0.1445, 0.25, 0.6995], ["Zn", "2e", 0.7486, 0.25, 0.501], ["Zn", "2e", 0.9555, 0.25, 0.1018], ["Ge", "2e", 0.5528, 0.25, 0.8833]], "relaxed_in": "r²SCAN", "starting_structure": "a calculated one from the Alexandria database"}, "values": {"filled_shells": {"Cu 3d": {"electrons_per_atom": 9.8, "centre_eV": -3.43, "lower_mark_eV": -4.7, "upper_mark_eV": -2.4}, "Zn 3d": {"electrons_per_atom": 10.0, "centre_eV": -7.85, "lower_mark_eV": -8.3, "upper_mark_eV": -7.2}, "Ge 4s": {"electrons_per_atom": 1.6, "centre_eV": -8.92, "lower_mark_eV": -12.3, "upper_mark_eV": -1.7}, "Ge 4p": {"electrons_per_atom": 3.3, "centre_eV": -4.41, "lower_mark_eV": -8.3, "upper_mark_eV": -0.8}}, "states_at_the_fermi_level_per_eV_per_atom": 0.25, "mean_states_per_eV_per_atom_in_ranges_from_the_fermi_level": {"−1.5 to 0 eV": 0.32, "−0.3 to 0 eV": 0.25, "0 to 0.3 eV": 0.25, "0 to 1.5 eV": 0.25}, "shares_at_the_fermi_level_percent": {"Cu 3d": 19, "Ge 4p": 15, "Ge 4s": 3, "Zn 3d": 1, "the rest": 63}, "states_at_the_fermi_level_per_eV_per_atom_of_its_element": {"Cu 3d": 0.076, "Zn 3d": 0.007, "Ge 4s": 0.085, "Ge 4p": 0.36}}, "ground_state": {"method": "r²SCAN", "program": "our DFT code", "energy_above_hull_meV_per_atom": 48, "magnetic_order": "none"}, "notes_on_the_results": {"notes": ["Within 1.5 eV of the Fermi level the density of states, per eV and atom and averaged over about 0.1 eV, is highest (0.41) at −1.40 eV. Within 1.5 eV of the Fermi level it is lowest (0.21) at +0.50 eV.", "The rest of the states lies in shells that aren't named, such as most elements' outer s, or in no orbital, as between the atoms. At the Fermi level it is so large that the named shells are a poor description. Most metals' empty p shells aren't projected on, so their neighbours' counts and shares take in part of that weight."]}, "run_times": {"this_property": ["Our DFT code, r²SCAN single point with density of states (20 atoms, 250 k-points, 1,152-point k-mesh for the density of states): 4.0 min on 16 vCPUs (Intel Xeon)."]}}